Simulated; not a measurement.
{"formula": "BaNi2SbAs", "space_group": "I4mm", "property": "Mössbauer parameters", "of": {"nucleus": "121Sb"}, "method": {"name": "r²SCAN", "program": "dft", "known_error": "In our tests its isomer shifts missed 16 measured ones by 0.5 mm/s on average, and its quadrupole couplings missed 83 measured ones of various elements, three of them Sb's, by 10% in the median."}, "notes": ["The parameters are for atoms at rest. Velocities are for the γ ray of 37.13 keV. The coupling is eQVzz, for the ground level's tabulated quadrupole moment Q of −543 mb (Stone, IAEA, INDC(NDS)-0833, 2021).", "The isomer shift is against InSb, from the density at the nucleus by a straight line that is fitted to the measured shifts of 16 sites. In our tests that line put InSb itself at +0.47 mm/s, and not at zero. How well it ranks similar crystals hasn't been tested.", "Spin–orbit coupling is left out, which can move the gradients at and beside Sb. In our tests it moved some heavy elements' by next to nothing, and Bi's in Bi₂Se₃ by over half."], "values": {"sites": {"Sb": {"isomer_shift_mm_per_s": 0.86, "quadrupole_coupling_mm_per_s": -1.99, "Vzz_1e21_V_per_m2": 4.53, "asymmetry": 0, "Vzz_axis": "along c"}}}, "structure": {"cell": {"a": 4.244, "c": 12.165}, "sites": [["Ba", "2a", 0, 0, 0], ["Ni", "4b", 0, 0.5, 0.2313], ["Sb", "2a", 0, 0, 0.3401], ["As", "2a", 0, 0, 0.6495]], "relaxed_in": "r²SCAN", "starting_structure": "a calculated one from the Open Quantum Materials Database"}, "ground_state": {"method": "r²SCAN", "program": "dft", "energy_above_hull_meV_per_atom": 61, "magnetic_order": "none"}, "notes_on_the_results": {"notes": ["By Löwdin's projections, Sb's valence shell holds 1.59 s and 3.69 p electrons, of which the p orbital along the axis of Vzz holds 1.20 electrons, and the two across it 1.25 each on average. These counts move charge from anions to cations, so they compare only between sites with like neighbours, and to about 0.03 electron. In our tests an imbalance of under 0.2 electron followed the gradient poorly. In a few test crystals an s electron was worth about −19 mm/s of shift, and a p electron +1."]}, "run_times": {"this_property": ["r²SCAN single point with electric field gradients (5 atoms, 4,000 k-points): 25 s on 16 vCPUs (AMD EPYC).", "r²SCAN single point with electric field gradients (5 atoms, 1,728 k-points): 35 s on 4 vCPUs (AMD EPYC).", "r²SCAN single point (5 atoms, 800 k-points): 26 s on 4 vCPUs (AMD EPYC).", "Together these used 11 vCPU-minutes."]}}